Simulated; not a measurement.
{"formula": "YNi2Sn", "space_group": "Pmma", "property": "electric field gradients and quadrupole couplings", "method": {"name": "r²SCAN", "program": "our DFT code", "known_error": "In our tests on 74 crystals, 83 quadrupole couplings of various elements lay typically 10% from the measured ones, and within 25% four times in five, though small ones can be far off."}, "notes": ["The gradients are for atoms at rest. Vzz is the tensor's principal value of largest size. A coupling is the size of eQVzz/h, for the isotope's tabulated quadrupole moment Q (Stone, IAEA, INDC(NDS)-0833, 2021). A site's number counts its element's sites in the structure's order.", "Spin–orbit coupling is left out, which can move the gradients at and beside Sn. In our tests it moved some heavy elements' by next to nothing, and Bi's in Bi₂Se₃ by over half."], "caution": "Some of these results are doubtful; see the notes after them.", "structure": {"cell": {"a": 5.146, "b": 4.03, "c": 6.888}, "sites": [["Y", "2e", 0.25, 0, 0.2698], ["Ni", "2b", 0, 0.5, 0], ["Ni", "2e", 0.25, 0, 0.8834], ["Sn", "2f", 0.25, 0.5, 0.6608]], "relaxed_in": "r²SCAN", "starting_structure": "a calculated one from the Alexandria database"}, "values": {"sites": {"Y": {"Vzz_1e21_V_per_m2": 3.24, "asymmetry": 0.31}, "Ni1": {"Vzz_1e21_V_per_m2": 1.7, "asymmetry": 0.93, "Vzz_axis": "at 86° to its shortest bond (to Ni)", "isotope": "61Ni", "quadrupole_coupling_size_MHz": 6.65, "highest_NQR_line_MHz": 3.77}, "Ni2": {"Vzz_1e21_V_per_m2": 1.16, "asymmetry": 0.21, "Vzz_axis": "along c (towards a neighbouring Y)", "isotope": "61Ni", "quadrupole_coupling_size_MHz": 4.56, "highest_NQR_line_MHz": 2.3}, "Sn": {"Vzz_1e21_V_per_m2": 11.1, "asymmetry": 0.78}}}, "ground_state": {"method": "r²SCAN", "program": "our DFT code", "energy_above_hull_meV_per_atom": 38, "magnetic_order": "none"}, "notes_on_the_results": {"notes": ["By Löwdin's projections, Ni1's d orbitals hold 8.88 electrons, and dxy + dx²−y² − (dxz + dyz)/2 − dz² is −0.09, with z along the axis of Vzz; Ni2's d orbitals hold 8.89 electrons, and dxy + dx²−y² − (dxz + dyz)/2 − dz² is −0.05, with z along the axis of Vzz. These counts move charge from anions to cations, so they compare only between sites with like neighbours, and to about 0.03 electron. A positive imbalance makes Vzz more positive, but uneven p orbitals, which aren't counted, often outweigh it.", "The gradient at Ni1 and Ni2 is less sure than the known error says. In our repeats of gradients over 0.3 × 10²¹ V/m² that passed our other checks, our DFT code's and VASP's sizes differed by over a quarter at 17 of 48 sites of Ni and 12 of 44 of Ir, against 4% of all others.", "At Y and Sn, a coarser mesh of k-points may change the gradient by up to a quarter, or by 0.04 × 10²¹ V/m² where it is small.", "Where the asymmetry is near 1, Vzz's sign and axis say little.", "The remaining notes are on the crystal's structure and ground state.", "Another structure of this formula, one built by analogy with a form of YPt₂Sn, in space group P6_3/mmc, lies 8 meV per atom below the crystal."]}, "run_times": {"this_property": ["Our DFT code, r²SCAN single point with electric field gradients, 2 runs (8 atoms): 11 s (1,296 k-points) and 26 s (2,808 k-points) on 16 vCPUs (AMD EPYC).", "Our DFT code, r²SCAN single point (8 atoms, 630 k-points): 37 s on 4 vCPUs (AMD EPYC).", "Together these used 12 vCPU-minutes."]}}